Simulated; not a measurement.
{"formula": "Ta2CS2", "space_group": "R-3m", "property": "relaxed structure and formation energy", "method": {"name": "r²SCAN+rVV10", "program": "dft", "known_error": "On layered crystals in our tests, it missed measured formation enthalpies by 0.08 eV per atom and volumes by 1.9% on average. Its competing phases and elements may have used any of our builds. Put on one zero, their energies agreed within 0.13 meV per atom in nine of ten, but about one magnetic run in fifty ended in another state."}, "notes": ["A learned potential took the relaxation's first steps, and DFT finished it. No distortion of lower symmetry was looked for, except any that an order of spins or orbitals brings, so the crystal may be unstable against one.", "The values with spin–orbit coupling rest on a further run, with no atom moved. All the others leave it out.", "The hull is built from a list of measured and predicted phases of these elements, in the same method. Most of those were relaxed by a learned potential and then loosely by DFT, which in a few left the potential's cell as it was.", "In our tests the cohesive energies of 22 transition metals missed by 0.4 eV per atom on average, and a compound carries its elements' errors in proportion.", "The states at the Fermi level are averaged over about 0.1 eV.", "The formation energy is relative to bcc Ta, graphite and orthorhombic S₈."], "values": {"formation_energy_eV_per_atom": -1.081, "energy_above_hull_meV_per_atom": 15, "cohesive_energy_eV_per_atom": 7.19, "band_gap_eV": 0.0, "states_at_fermi_level_per_eV_per_atom": 0.27, "unenhanced_sommerfeld_coefficient_mJ_per_K2_per_mol_of_atoms": 0.64, "density_g_per_cm3": 9.12, "volume_Å3_per_atom": 15.95, "magnetic_order": "none", "formation_energy_with_spin_orbit_eV_per_atom": -1.075, "band_gap_with_spin_orbit_eV": 0.0, "states_at_fermi_level_with_spin_orbit_per_eV_per_atom": 0.27, "dimensions_of_bonding": 2, "is_polar": false, "nearest_neighbours_Å": {"Ta–C": 2.23, "Ta–S": 2.48}, "neighbours": {"Ta": "3 C at 2.23 Å and 3 S at 2.48 Å [TaC₃S₃ octahedron, angles 83 to 95°]", "C": "6 Ta at 2.23 Å", "S": "3 Ta at 2.48 Å"}, "shortest_distances_of_other_pairs_Å": {"Ta–Ta": 3.02}, "lowest_mixture_of_other_formulas": [{"formula": "Ta3S5", "space_group": "P1", "share_of_atoms": 0.64, "formation_energy_eV_per_atom": -1.266, "structure_is_by_analogy": true}, {"formula": "TaC", "space_group": "Fm-3m", "share_of_atoms": 0.32, "formation_energy_eV_per_atom": -0.721, "structure_is_from": "the Materials Project"}, {"formula": "C", "share_of_atoms": 0.04}], "energy_above_that_mixture_meV_per_atom": -40}, "structure": {"cell": {"a": 3.276, "c": 25.737}, "sites": [["Ta", "6c", 0, 0, 0.3792], ["C", "3a", 0, 0, 0], ["S", "6c", 0, 0, 0.2251]], "relaxed_in": "r²SCAN+rVV10", "before_relaxation": {"source": "a calculated one from the Materials Project", "space_group": "R-3m", "cell": {"a": 3.288, "c": 26.594}, "sites": [["Ta", "6c", 0, 0, 0.3778], ["C", "3a", 0, 0, 0], ["S", "6c", 0, 0, 0.2286]]}}, "notes_on_the_results": {"notes": ["Through its 3 C and 3 S, Ta shares edges with 9 Ta, and corners with 3 Ta (Ta–C–Ta 180°).", "The strongest bonds, judged by their lengths, form layers, and the shortest contact between those is S–S at 3.55 Å.", "The crystal lies 15 meV per atom above another structure of this formula, one from our own calculations in space group P3m1. That structure has a formation energy of −1.096 eV per atom and 15.8 Å³ per atom, and is listed with 5 atoms in its primitive cell. On its own mesh of k-points, that structure's gap is zero in r²SCAN+rVV10.", "No lower state came from starting with parallel spins.", "Its electrons could fill whole bands, but these overlap the next by at least 1.29 eV."]}, "run_times": {"relaxation_and_ground_state": ["r²SCAN+rVV10 single point, 4 runs (5 atoms): from 5 s (432 k-points, spin-polarised, light settings) to 7 s (98 k-points, spin-polarised) on 4 vCPUs (AMD EPYC), summing to 22 s.", "r²SCAN+rVV10 relaxation (5 atoms, 578 k-points, 8 steps): 11 s on 4 vCPUs (AMD EPYC).", "r²SCAN+rVV10 relaxation (5 atoms, 1,250 k-points, 6 steps): 9 s on 16 vCPUs (AMD EPYC).", "r²SCAN+rVV10 single point with band energies (5 atoms, 675 k-points, bands at 276 k-points): 12 s on 4 vCPUs (AMD EPYC).", "r²SCAN+rVV10 single point with density of states (5 atoms, 432 k-points, 3,456-point k-mesh for the density of states): 4 s on 16 vCPUs (AMD EPYC).", "r²SCAN+rVV10+SOC single point with density of states (5 atoms, 432 k-points, 3,456-point k-mesh for the density of states): 10 s on 16 vCPUs (AMD EPYC).", "Together these used 9.1 vCPU-minutes."]}}